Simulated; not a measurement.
{"formula": "Sr(IO3)2", "space_group": "P-1", "property": "band gap", "method": {"name": "HSE06, without phonons or spin–orbit coupling, but for the values that name the coupling", "program": "dft", "known_error": "In our tests on crystals other than halides to which it gave 4 to 6 eV, HSE06 missed 14 measured band gaps by 0.4 eV on average, nearly always too narrow, and 28 edges of absorption by as much, either way."}, "notes": ["HSE06's band edges were sought on its k-mesh, at points where the ground state's bands lie at or near their edges, and where its own levels pointed to a narrower gap. So a place that symmetry doesn't fix is usually taken from those bands, and is only rough.", "The change that spin–orbit coupling makes to the gap is from HSE06 made self-consistent with it.", "Coordinates of k are in the reciprocal axes of the conventional cell."], "structure": {"cell": {"a": 7.048, "b": 7.079, "c": 13.125, "alpha": 83.95, "beta": 84.55, "gamma": 63.27}, "sites": [["Sr", "2i", 0.0132, 0.1344, 0.1351], ["Sr", "2i", 0.0489, 0.6861, 0.3731], ["I", "2i", 0.3138, 0.4868, 0.1151], ["I", "2i", 0.3129, 0.1694, 0.8644], ["I", "2i", 0.3328, 0.6104, 0.6169], ["I", "2i", 0.3372, 0.045, 0.3778], ["O", "2i", 0.0646, 0.4684, 0.1425], ["O", "2i", 0.0947, 0.0554, 0.3326], ["O", "2i", 0.1495, 0.5331, 0.5665], ["O", "2i", 0.1786, 0.0511, 0.9539], ["O", "2i", 0.236, 0.1099, 0.7485], ["O", "2i", 0.2364, 0.7293, 0.1772], ["O", "2i", 0.2615, 0.06, 0.5136], ["O", "2i", 0.2812, 0.5708, 0.9798], ["O", "2i", 0.2945, 0.5699, 0.7537], ["O", "2i", 0.3129, 0.3099, 0.3419], ["O", "2i", 0.4196, 0.0469, 0.1367], ["O", "2i", 0.4238, 0.6332, 0.4058]], "relaxed_in": "r²SCAN", "starting_structure": "a measured one from the Crystallography Open Database"}, "values": {"band_gap_eV": 5.0, "gap_type": "indirect", "valence_top_at": "zone-boundary point k = (0.5, 0.5, 0.5)", "conduction_bottom_at": "near k = (0.58, 0.17, 0.14)", "least_direct_gap_eV": 5.11, "least_direct_gap_at": "near k = (0.46, 0.2, 0.09)", "band_gap_with_spin_orbit_eV": 4.95, "least_direct_gap_with_spin_orbit_eV": 5.05}, "ground_state": {"method": "r²SCAN", "program": "dft", "energy_above_hull_meV_per_atom": 0, "band_gap_eV": 4.05, "band_gap_with_spin_orbit_eV": 3.99, "magnetic_order": "none"}, "run_times": {"this_property": ["HSE06 single point with band energies, 2 runs (36 atoms, 12 k-points): 45 s (bands at 4 k-points) and 61 s (bands at 9 k-points) on 16 vCPUs (AMD EPYC).", "HSE06+SOC single point with band energies (36 atoms, 12 k-points, bands at 4 k-points): 3.7 min on 32 vCPUs (Intel Xeon).", "Together these used 2.5 vCPU-hours."]}}